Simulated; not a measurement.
{"formula": "CaCe2I6", "space_group": "C2/m", "property": "Bader charges", "method": {"name": "r²SCAN+rVV10, with Bader's analysis of the density", "program": "our DFT code", "known_error": "In our tests on over 100 crystals, our DFT code's and VASP's mean charges of an element differed by 0.01 e in the median, and by about 0.3 e at most, in perchlorates, where our DFT code's match a calculation with all the electrons."}, "notes": ["A Bader charge is not an oxidation state: in a salt it's usually smaller, and in an alloy it also counts how the atoms share the space.", "Our own script averages the atoms' charges, and gives any maximum of the density on a bond between two like atoms of a non-metal or metalloid to those atoms.", "The values leave out spin–orbit coupling.", "The remaining notes are on the crystal's structure and ground state.", "r²SCAN leaves the 4f electron of trivalent Ce at the Fermi level, which can make an insulator a metal. A partly filled 4f shell has several states in r²SCAN, and a calculation can end in one that is up to 0.1 eV per atom above the lowest.", "The ground state leaves out spin–orbit coupling, which may narrow its gap.", "Beside the open 4f shell of trivalent Ce, Eu or Yb, the gap in r²SCAN+rVV10 usually opens at the 4f levels, and was 4 to 8 times too narrow in our tests on five oxides.", "r²SCAN+rVV10 can choose the wrong magnetic order, or give one to a crystal that really has none."], "caution": "The crystal's structure or ground state is in some doubt; see the notes after the results.", "structure": {"cell": {"a": 16.598, "b": 4.319, "c": 10.572, "beta": 106.48}, "sites": [["Ca", "2a", 0, 0, 0], ["Ce", "4i", 0.3176, 0, 0.6407], ["I", "4i", 0.0299, 0, 0.3062], ["I", "4i", 0.3227, 0, 0.3385], ["I", "4i", 0.3603, 0, 0.9655]], "relaxed_in": "r²SCAN+rVV10", "starting_structure": "a calculated one from the Alexandria database"}, "values": {"mean_charges_e": {"Ca": 1.51, "Ce": 1.4, "I": -0.72}, "mean_basin_volumes_Å3": {"Ca": 14.4, "Ce": 25.6, "I": 49.4}}, "ground_state": {"method": "r²SCAN+rVV10", "program": "our DFT code", "energy_above_hull_meV_per_atom": 14, "magnetic_order": "antiferromagnetic", "kind_of_order_is_decided_in_this_method": false}, "notes_on_the_results": {"notes": ["The remaining notes are on the crystal's structure and ground state.", "The magnetic order is undecided, since the states that were compared may fill their orbitals differently."]}, "run_times": {"this_property": ["Our DFT code, r²SCAN+rVV10 single point with Bader charges (18 atoms, 60 k-points, spin-polarised): 4.3 min on 16 vCPUs (AMD EPYC)."]}}